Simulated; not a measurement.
{"formula": "Hf2FePdSb2", "space_group": "I-42d", "property": "orbital make-up of the electronic states", "method": {"name": "r²SCAN, with Löwdin's projections of the states", "program": "our DFT code", "known_error": "In our tests on 61 crystals, our DFT code and VASP agreed within 0.05 eV on a centre and 1 point on a share nine times in ten, but another choice of orbitals often changes a share by 10 to 60% of itself, and typically moves a centre by 0.1 eV, or by 0.3 for an early metal's d and 0.7 for a metal's p."}, "notes": ["Our DFT code projects the states on free atoms' orbitals, made orthogonal by Löwdin's method, and our own script averages over energy, so counts and shares are approximate.", "A shell's centre is the mean energy of the middle 80% of its filled states, over all its element's atoms, and its marks are the means around their 10% and 90% points. Its count includes its share of the bonds, so a formally empty shell has one too.", "Energies are from the valence-band top, and states are counted down to −12 eV, or −17 for Hf 5d, Sb 5s and Sb 5p. A shell may have gaps between its marks, so its centre is a mean and needn't be a level. Weight in a distant band can pull a mark far out, and the centre too.", "The shares of the highest filled and the lowest empty state are means over any states that are degenerate with them. Those within 0.3 eV can differ, since a flatter band nearby can outweigh that state.", "The rest of the states lies in shells that aren't named, such as most elements' outer s, or in no orbital, as between the atoms. Most metals' empty p shells aren't projected on, so their neighbours' counts and shares take in part of that weight.", "These states are calculated without spin–orbit coupling, which would split Hf 5d and Sb 5p."], "caution": "The crystal's structure or ground state is in some doubt; see the notes after the results.", "values": {"filled_shells": {"Hf 5d": {"electrons_per_atom": 3.1, "centre_eV": -2.31, "lower_mark_eV": -6.7, "upper_mark_eV": -0.4}, "Fe 3d": {"electrons_per_atom": 7.2, "centre_eV": -1.03, "lower_mark_eV": -2.8, "upper_mark_eV": -0.3}, "Pd 4d": {"electrons_per_atom": 9.2, "centre_eV": -4.32, "lower_mark_eV": -5.4, "upper_mark_eV": -2.6}, "Sb 5s": {"electrons_per_atom": 1.5, "centre_eV": -10.25, "lower_mark_eV": -11.0, "upper_mark_eV": -6.8}, "Sb 5p": {"electrons_per_atom": 3.6, "centre_eV": -3.66, "lower_mark_eV": -5.7, "upper_mark_eV": -1.4}}, "shares_within_0.3_eV_of_the_valence_band_top_percent": {"Fe 3d": 56, "Hf 5d": 26, "Sb 5p": 9, "Pd 4d": 1, "the rest": 7}, "shares_within_0.3_eV_of_the_conduction_band_bottom_percent": {"Hf 5d": 44, "Fe 3d": 31, "Sb 5p": 11, "Pd 4d": 9, "Sb 5s": 1, "the rest": 4}, "shares_of_the_highest_filled_state_percent": {"Hf 5d": 54, "Fe 3d": 28, "Sb 5p": 12, "the rest": 6}, "shares_of_the_lowest_empty_state_percent": {"Hf 5d": 48, "Fe 3d": 25, "Pd 4d": 12, "Sb 5p": 10, "the rest": 4}}, "structure": {"cell": {"a": 6.207, "c": 12.28}, "sites": [["Hf", "8d", 0.2379, 0.25, 0.125], ["Fe", "4a", 0, 0, 0], ["Pd", "4b", 0, 0, 0.5], ["Sb", "8d", 0.7655, 0.25, 0.125]], "relaxed_in": "r²SCAN", "starting_structure": "a calculated one from the Open Quantum Materials Database"}, "ground_state": {"method": "r²SCAN", "program": "our DFT code", "energy_above_hull_meV_per_atom": 0, "magnetic_order": "none"}, "notes_on_the_results": {"notes": ["The remaining notes are on the crystal's structure and ground state.", "Without spin–orbit coupling, a narrow gap in r²SCAN of a compound of Sb, Te, Hg or Tl can be too wide as well as too narrow."]}, "run_times": {"this_property": ["Our DFT code, r²SCAN single point with density of states (12 atoms, 5×5×5 k-mesh, 10×10×10 k-mesh for the density of states): 43 s on 16 vCPUs (AMD EPYC)."]}}